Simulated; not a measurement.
{"formula": "RbCrCl3", "space_group": "C2/c", "property": "orbital make-up of the electronic states", "method": {"name": "r²SCAN+U+rVV10 (U = 1 eV on Cr), with Löwdin's projections of the states", "program": "our DFT code", "known_error": "In our tests on eleven compounds of Cr to Ni, VASP's U, which acts on other orbitals than our DFT code's, gave the d states 1 to 9 points more of the valence edge, in one made the lowest empty state another band's, and moved the d states' centre up by up to 0.4 eV and the anion's p down by up to 0.6 in the five where those were compared, while another choice of orbitals often changes a share by 10 to 60% of itself."}, "notes": ["Our DFT code projects the states on free atoms' orbitals, made orthogonal by Löwdin's method, and our own script averages over energy, so counts and shares are approximate.", "A shell's centre is the mean energy of the middle 80% of its filled states, over all its element's atoms, and its marks are the means around their 10% and 90% points. Its count includes its share of the bonds, so a formally empty shell has one too.", "Energies are from the valence-band top, and states are counted down to −17 eV. A shell may have gaps between its marks, so its centre is a mean and needn't be a level. Weight in a distant band can pull a mark far out, and the centre too.", "The U lowers the filled states of the shell that it acts on and raises the empty ones, so these figures depend on its size.", "The shares of the highest filled and the lowest empty state are means over any states that are degenerate with them. Those within 0.3 eV can differ, since a flatter band nearby can outweigh that state.", "The rest of the states lies in shells that aren't named, such as most elements' outer s, or in no orbital, as between the atoms. Most metals' empty p shells aren't projected on, so their neighbours' counts and shares take in part of that weight.", "These states are calculated without spin–orbit coupling, which would split Rb 4p.", "The remaining notes are on the crystal's structure and ground state.", "In our tests on five chlorides and bromides, the gap in r²SCAN with a U was up to 1.5 eV too narrow.", "r²SCAN+U+rVV10 can choose the wrong magnetic order, or give one to a crystal that really has none."], "caution": "The crystal's structure or ground state is in some doubt; see the notes after the results.", "values": {"filled_shells": {"Rb 4p": {"electrons_per_atom": 6.0, "centre_eV": -10.86, "lower_mark_eV": -10.9, "upper_mark_eV": -10.8}, "Cr 3d": {"electrons_per_atom": 4.6, "centre_eV": -2.1, "lower_mark_eV": -5.0, "upper_mark_eV": -0.3}, "Cl 3p": {"electrons_per_atom": 5.6, "centre_eV": -3.81, "lower_mark_eV": -5.2, "upper_mark_eV": -2.5}}, "shares_within_0.3_eV_of_the_valence_band_top_percent": {"Cr 3d": 69, "Cl 3p": 26, "the rest": 5}, "shares_within_0.3_eV_of_the_conduction_band_bottom_percent": {"Cr 3d": 70, "Cl 3p": 24, "the rest": 6}, "shares_of_the_highest_filled_state_percent": {"Cr 3d": 68, "Cl 3p": 28, "the rest": 4}, "shares_of_the_lowest_empty_state_percent": {"Cr 3d": 71, "Cl 3p": 21, "the rest": 8}}, "structure": {"cell": {"a": 12.09, "b": 6.942, "c": 12.392, "beta": 93.18}, "sites": [["Rb", "8f", 0.166, 0.4816, 0.3712], ["Cr", "4a", 0, 0, 0], ["Cr", "4e", 0, 0.9653, 0.25], ["Cl", "8f", 0.0789, 0.2136, 0.1399], ["Cl", "8f", 0.0841, 0.2738, 0.6427], ["Cl", "8f", 0.1674, 0.0144, 0.9073]], "relaxed_in": "r²SCAN+U+rVV10 (U = 1 eV on Cr)", "starting_structure": "a calculated one from the Materials Project"}, "ground_state": {"method": "r²SCAN+U+rVV10", "program": "our DFT code", "energy_above_hull_meV_per_atom": 0, "magnetic_order": "ferrimagnetic"}, "notes_on_the_results": {"notes": ["The highest energy at which Rb 4p holds most of the states is −10.79 eV, and the next band begins 4.75 eV above that.", "The remaining notes are on the crystal's structure and ground state.", "The crystal's relaxation began in space group C2 with 20 atoms in the primitive cell, and ended within 0.03 Å of the higher symmetry of space group C2/c.", "Its opposed Cr moments are equal, as in an antiferromagnet, and it counts as ferrimagnetic only because no symmetry relates their sites.", "The electrons with a U may settle in several states, and this is the lowest that a search found in this cell."]}, "run_times": {"this_property": ["Our DFT code, r²SCAN+U+rVV10 single point with density of states (20 atoms, 48 k-points, 405-point k-mesh for the density of states, spin-polarised): 4.9 min on 16 vCPUs (Intel Xeon)."]}}